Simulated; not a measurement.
{"formula": "CuAuAl2Te4", "space_group": "I-4", "property": "surface energy and band edges", "of": {"face": "(1 1 0)", "terminations": ["CuAlTe2, with AuAlTe2 at 2.16 Å beneath it as cut", "AuAlTe2, with CuAlTe2 at 2.16 Å beneath it as cut"]}, "method": {"name": "r²SCAN+rVV10 on a slab", "program": "dft"}, "notes": ["The cut breaks 3.8 Al–Te (2.63 to 2.64 Å), 1.9 Au–Te (2.72 Å) and 1.9 Cu–Te (2.57 Å) bonds per nm², for the two new faces together.", "The slab's two sides differ, so its energy and stress are their means, and any pair of numbers is in the order of the terminations.", "The slab is bare and stoichiometric. A learned potential (PET-OMat) chose its cut and starting positions, from which r²SCAN+rVV10 relaxed it, with its middle held.", "The values leave out spin–orbit coupling.", "The remaining notes are on the crystal's structure and ground state.", "r²SCAN+rVV10 puts Cu's and Ag's filled d levels too high, so such a compound's gap is typically 0.6 to 1.1 eV too narrow, and can close.", "With spin–orbit coupling a gap in r²SCAN+rVV10 is usually too narrow, so it needn't be nearer the real one than the gap without."], "caution": "Some of these results are doubtful; see the notes after them.", "structure": {"cell": {"a": 6.12, "c": 12.072}, "sites": [["Cu", "2a", 0, 0, 0], ["Au", "2c", 0, 0.5, 0.25], ["Al", "2b", 0, 0, 0.5], ["Al", "2d", 0, 0.5, 0.75], ["Te", "8g", 0.2388, 0.2521, 0.88]], "relaxed_in": "r²SCAN+rVV10", "starting_structure": "a calculated one from the Open Quantum Materials Database", "slab": {"atoms": 40, "thickness_A": 21.6, "surface_cell": {"a": 7.43, "b": 7.43, "gamma": 108.7}}}, "values": {"mean_surface_energy_J_per_m2": null, "ionisation_energy_eV": null, "electron_affinity_eV": null}, "ground_state": {"method": "r²SCAN+rVV10", "program": "dft", "energy_above_hull_meV_per_atom": 24, "magnetic_order": "none"}, "notes_on_the_results": {"notes": ["More than 3.5 Å below the face, neighbouring atoms move 0.5 Å against each other as the slab relaxes, so it may no longer be a piece of this crystal. So its figures are unreliable, and none is given as a value."], "on_the_method": {"known_error": "None applies, since it gives no value."}}, "run_times": {"this_property": ["The learned potential PET-OMat, first guess at the structure, which DFT may not use (8 atoms): 10 s on 4 vCPUs (AMD EPYC).", "The learned potential PET-OMat, screening and relaxations of candidate slabs, 4 runs (at most 128 atoms): from 31 s (1 face) to 4.4 min (14 faces) on 16 vCPUs, summing to 7.6 min.", "r²SCAN+rVV10 single point, 17 runs: from 12 s (8 atoms, 160 k-points) to 1.9 min (40 atoms, 56 k-points, cell with vacuum) on 16 vCPUs (AMD EPYC), summing to 10 min.", "r²SCAN+rVV10 single point, 5 runs: from 12 s (8 atoms, 54 k-points) to 24 s (24 atoms, 4 k-points, cell with vacuum) on 4 vCPUs (AMD EPYC), summing to 91 s.", "r²SCAN+rVV10 relaxation in a fixed cell, 8 runs (cell with vacuum): from 24 s (24 atoms, 9 k-points, 5 steps) to 3.0 min (64 atoms, 8 k-points, 9 steps) on 16 vCPUs (AMD EPYC), summing to 7.5 min.", "r²SCAN+rVV10 single point with band energies, 4 runs (cell with vacuum): from 48 s (32 atoms, 12 k-points, bands at 20 k-points) to 2.9 min (64 atoms, 10 k-points, bands at 17 k-points) on 16 vCPUs (AMD EPYC), summing to 5.8 min.", "r²SCAN+rVV10 single point with band energies, 2 runs (8 atoms, bands at 1 k-point): 8 s (32 k-points) and 10 s (75 k-points) on 4 vCPUs (AMD EPYC).", "HSE06 single point with band energies (8 atoms, 75 k-points, bands at 4 k-points): 38 s on 16 vCPUs (AMD EPYC).", "HSE06 single point, 2 runs (cell with vacuum): 31 s (24 atoms, 4 k-points) and 1.8 min (40 atoms, 3 k-points) on 16 vCPUs (AMD EPYC).", "Together these used 9.2 vCPU-hours.", "These runs were for 5 cuts of its faces together."]}}